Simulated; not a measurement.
{"formula": "TiCrB3", "space_group": "Cmcm", "property": "plasma frequency and Fermi velocity", "method": {"name": "r²SCAN", "program": "The DFT code and BoltzTraP2 26.3.1", "known_error": "In our tests on 28 metals, its plasma frequencies missed the measured ones by 13% in the median and were mostly too high, most of all in the magnets Fe and FeSn, at 1.7 and 2.6 times the measured."}, "notes": ["BoltzTraP2 interpolated the bands from 4832 irreducible k-points. The sums over the Fermi surface are at 300 K, without spin–orbit coupling, averaged over magnetic domains. The plasma frequency is Drude's, unscreened. All electrons are taken to have one mean free path λ, which isn't calculated. Correlations that make electrons heavier are left out.", "These are the figures of the magnetic order that is given, and can change much with that order.", "The remaining notes are on the crystal's structure and ground state.", "r²SCAN puts the magnetic metals Cr, Fe and Co too low in energy beside many of their compounds, so one that has been made can seem unstable, most of all where that element is among its competing phases.", "r²SCAN can give a metal moments that are too large, or that the real one lacks, and can choose the wrong order."], "caution": "The crystal's structure or ground state is in some doubt; see the notes after the results.", "values": {"plasma_frequency_eV": 2.44, "rms_fermi_velocity_1e5_m_per_s": 2.05, "resistivity_times_mean_free_path_1e-16_ohm_m2": 18.9, "lowest_plasma_frequency_eV": 2.4, "highest_plasma_frequency_eV": 2.46, "resistivity_times_mean_free_path_along_best_axis_1e-16_ohm_m2": 18.4, "resistivity_times_mean_free_path_along_worst_axis_1e-16_ohm_m2": 19.4}, "structure": {"cell": {"a": 3.141, "b": 18.205, "c": 2.987}, "sites": [["Ti", "4c", 0, 0.0724, 0.25], ["Cr", "4c", 0, 0.7946, 0.25], ["B", "4c", 0, 0.3791, 0.25], ["B", "4c", 0, 0.4758, 0.25], ["B", "4c", 0, 0.6723, 0.25]], "relaxed_in": "r²SCAN", "starting_structure": "a calculated one from the Alexandria database"}, "ground_state": {"method": "r²SCAN", "program": "dft", "energy_above_hull_meV_per_atom": 48, "magnetic_order": "antiferromagnetic"}, "notes_on_the_results": {"notes": ["The plasma frequency is 2.46 eV along a, 2.45 along c and 2.40 along b, with a root mean square of 2.44. On their own k-mesh, these sums have 0.46 states per eV and atom at the Fermi level.", "The resistivity times λ is 18.4 × 10⁻¹⁶ Ω m² along a, 19.0 along c and 19.4 along b, with a harmonic mean of 18.9.", "The remaining notes are on the crystal's structure and ground state.", "In its magnetic order, a distortion strains the crystal by up to 0.3%, which is averaged out in the structure that is given."]}, "run_times": {"this_property": ["r²SCAN single point with band energies, 15 runs (20 atoms, 800 k-points, spin-polarised): from 76 s (bands at 254 k-points) to 2.5 min (bands at 626 k-points) on 16 vCPUs, summing to 23 min.", "BoltzTraP2, band interpolation and Boltzmann transport, 3 runs (20 atoms, 14 bands): from 4 s (254 irreducible k-points) to 12 s (1,762 irreducible k-points) on 4 vCPUs (AMD EPYC), summing to 21 s.", "BoltzTraP2, band interpolation and Boltzmann transport (20 atoms, 14 bands, 4,832 irreducible k-points): 56 s on 32 vCPUs (AMD EPYC).", "Together these used 6.6 vCPU-hours."]}}